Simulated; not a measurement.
{"formula": "Ni2Rh5Ir2", "space_group": "P-1", "property": "Mössbauer parameters", "of": {"nucleus": "193Ir"}, "method": {"name": "r²SCAN", "program": "dft", "known_error": "These runs use the DFT code's usual PAW data, as the ground state did."}, "notes": ["The hyperfine field rests on the calculated magnetic order, leaves out its orbital and dipolar parts, which can be as large, and isn't given as a value. It has hardly been tested at this nucleus, and may be several times off.", "Spin–orbit coupling is left out, which can move the gradients at and beside Ir. In our tests it moved some heavy elements' by next to nothing, and Bi's in Bi₂Se₃ by over half.", "The gradients are those of the magnetic state, whose order, uneven filling of the orbitals or slight distortion can give a site a gradient or an asymmetry that the structure's symmetry forbids.", "Where the asymmetry is near 1, the signs and Vzz's axis say little.", "The remaining notes are on the crystal's structure and ground state.", "r²SCAN can give a metal moments that are too large, or that the real one lacks, and can choose the wrong order."], "structure": {"cell": {"a": 4.584, "b": 4.595, "c": 5.944, "alpha": 82.37, "beta": 75.49, "gamma": 80.67}, "sites": [["Ni", "2i", 0.3333, 0.6661, 0.6645], ["Rh", "1a", 0, 0, 0], ["Rh", "2i", 0.2233, 0.4457, 0.1123], ["Rh", "2i", 0.4485, 0.8872, 0.2291], ["Ir", "2i", 0.1089, 0.2255, 0.5531]], "relaxed_in": "r²SCAN", "starting_structure": "a calculated one from the Alexandria database"}, "values": {"sites": {"Ir": {"isomer_shift_mm_per_s": 0.78, "quadrupole_splitting_mm_per_s": 0.49, "Vzz_1e21_V_per_m2": 2.87, "asymmetry": 0.82, "Vzz_axis": "at 20° to its shortest bond (to Ir)", "contact_hyperfine_field_T": null}}}, "ground_state": {"method": "r²SCAN", "program": "dft", "energy_above_hull_meV_per_atom": 35, "magnetic_order": "ferromagnetic"}, "notes_on_the_results": {"notes": ["The parameters are for atoms at rest. Velocities are for the γ ray of 73 keV. The splitting has the sign of eQVzz, for the ground level's tabulated quadrupole moment Q of +751 mb (Stone, IAEA, INDC(NDS)-0833, 2021).", "At Ir the calculation gives a contact hyperfine field of −20.8 T, counted as positive along the crystal's net spin moment.", "By Löwdin's projections in the DFT code, Ir's d orbitals hold 7.86 electrons, and dxy + dx²−y² − (dxz + dyz)/2 − dz² is +0.06, with z along the axis of Vzz. These counts move charge from anions to cations, so they compare only between sites with like neighbours, and to about 0.03 electron. A positive imbalance makes Vzz more positive, but uneven p orbitals, which aren't counted, often outweigh it.", "The isomer shift is against Ir metal, from the density at the nucleus by a straight line that is fitted to the measured shifts of 7 sites. So few sites make the known error itself unsure, and five of them are complex ions, which we calculated in salts of our own choice."]}, "run_times": {"this_property": ["r²SCAN single point with electric field gradients (9 atoms, 3,528 k-points, spin-polarised): 9.7 min on 60 vCPUs (Intel Xeon).", "r²SCAN single point with electric field gradients on a coarser k-mesh as a check (9 atoms, 1,680 k-points, spin-polarised): 5.4 min on 16 vCPUs (Intel Xeon).", "r²SCAN single point (9 atoms, 936 k-points, spin-polarised): 2.1 min on 16 vCPUs (AMD EPYC).", "Together these used 12 vCPU-hours."]}}